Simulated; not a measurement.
{"material": "NbNi₃ on Cd₂SeTe(001)", "family": "metallic compounds on III–V and II–VI semiconductors", "design": {"semiconductor": "Cd2SeTe", "face": "(001)", "contact": "NbNi3"}, "name": "NbNi₃ on Cd₂SeTe(001)", "semiconductor": "Cd2SeTe", "semiconductor_face": "(001)", "contact": "NbNi3", "contact_structure": "relaxed from COD 1522733", "contact_space_group": "Pmmn", "spin": "none, so any magnetic order is left out", "terminating_element": null, "segregated_element": null, "method": "Periodic cells of alternating semiconductor and contact, each with two interfaces and its own orientation of the contact, which takes the strain. The learned potential PET-MAD chose each cell's endings and arrangement. Our DFT code then relaxed all but the semiconductor's middle in r²SCAN (PAW, 480 eV). A barrier joins r²SCAN's Fermi level to the bulk's HSE06 band edges through the electrostatic potential in that middle, with spin–orbit coupling in the valence edge. It and the interface energy are means of the cell's two interfaces. The interface energy is against the bulk semiconductor and the strained contact, whose strain energy is the learned potential's, at the chemical potentials given, which are in the middle of any range that is left free, and against the pure element for any added atoms. That with no reservoir has each cell at the potentials that favour it least, of those that the two crystals allow with the difference between the two mixed elements held as given. A relaxation has settled once its forces are under 0.12 eV/Å and the next step promises under 0.03 eV, or once they are under 0.35 eV/Å and two steps have gained under 0.03 eV.", "check_against_measurements": {"summary": "This method failed its comparison with measurements on such contacts. Against 47 published barriers of cleanly laid contacts on III–V crystals, nearly all pure metals and two on an antimony-covered face, it was 0.30 eV off (root mean square), and 0.19 eV too low on average. The difference between two contacts on one crystal was 0.22 eV off, which is worse than the 0.17 eV of predicting none, though the difference between two semiconductors under one metal did beat that. These compounds, the ordered alloys and interface energies are unchecked. So these values are this method's, and aren't known to be a real contact's.", "properties": {}}, "notes": ["every interface is clean and at 0 K; the search lets the outer 3 to 4 Å of each crystal mix, which for a reactive metal can take up most or all of the contact, as that may be only 11 Å thick", "the search is short and can miss the lowest arrangement, and the barriers have no image lowering or band bending", "the k-mesh is shifted to leave out the zone's centre, so states at a band's very edge aren't sampled; a negative barrier means that the Fermi level lies in the band, and its size is rough", "VASP supplied the band edges' small steps from the k-mesh to the true extrema, and the spin–orbit shift", "the two mixed elements' chemical potentials differ as the energies of formation of CdSe and CdTe do, or as nearly as the contact allows", "Cd₂SeTe is an ordered crystal, which stands for the alloy with equal parts", "a parent compound's calculated gap is 0.2 to 0.4 eV too narrow, so this crystal's is probably narrower than the real alloy's", "the comparison with measurements above has no II–VI crystal; in a separate one, electron barriers on ZnS, ZnTe and CdTe were nearly 0.4 eV too low"], "caution": "Some of these results are doubtful; see the notes after them.", "electron_barrier_eV": -0.01, "hole_barrier_eV": 1.11, "hse06_band_gap_eV": 1.1, "interface_energy_J_per_m2": 1.02, "interface_energy_with_no_reservoir_J_per_m2": 1.39, "values_are": "means over the cells", "cells_without_a_result": 0, "barrier_standard_error_eV": 0.11, "barrier_standard_error_is": "from these cells' scatter", "chemical_potentials_against_the_elements_eV": {"Cd": -0.55, "Se": -0.95, "Te": -0.55, "Nb": -0.56, "Ni": -0.19}, "cells": [{"contact_face": "(010)", "contact_strains_percent": [6.8, -0.2], "area_angstrom2": 40.5, "formula": "Cd18Nb10Ni30Se11Te10", "electron_barrier_eV": 0.2, "hole_barrier_eV": 0.9, "interface_energy_J_per_m2": 0.99, "rough_electron_barriers_at_the_semiconductors_upper_and_lower_faces_from_the_field_in_its_middle_eV": [0.36, 0.04], "k_mesh": [4, 4, 1], "largest_force_eV_per_angstrom": 0.053, "relaxation_settled": true, "thickest_mixed_layer_angstrom": 0.0, "contact_atoms": 40, "contact_atoms_over_3.6_angstrom_from_the_semiconductors": 24, "structure_from_the_learned_potential": {"lattice_angstrom": [[4.5, 4.501, 0.0], [-4.5, 4.501, 0.0], [1.979, 0.522, 42.192]], "species": ["Nb", "Nb", "Ni", "Ni", "Ni", "Ni", "Ni", "Ni", "Ni", "Nb", "Nb", "Ni", "Se", "Se", "Se", "Cd", "Cd", "Te", "Te", "Cd", "Cd", "Se", "Se", "Cd", "Cd", "Te", "Te", "Cd", "Cd", "Se", "Se", "Cd", "Cd", "Te", "Te", "Cd", "Cd", "Se", "Se", "Cd", "Cd", "Te", "Te", "Cd", "Cd", "Se", "Se", "Cd", "Cd", "Te", "Te", "Ni", "Ni", "Ni", "Ni", "Ni", "Ni", "Nb", "Nb", "Ni", "Ni", "Ni", "Ni", "Ni", "Ni", "Nb", "Nb", "Ni", "Ni", "Ni", "Ni", "Ni", "Ni", "Nb", "Nb", "Ni", "Ni", "Ni", "Ni"], "cartesian_positions_angstrom": [[2.06, 3.349, -18.286], [-2.466, 3.339, -18.269], [-0.191, 4.782, -18.213], [-0.217, 0.343, -18.209], [-2.469, 5.588, -17.082], [-0.241, 6.993, -17.041], [2.013, 5.542, -17.021], [-0.193, 2.513, -17.016], [-2.514, 3.151, -15.783], [-0.442, 4.812, -15.75], [-0.064, 0.157, -15.74], [2.244, 3.281, -15.715], [0.28, 2.557, -14.708], [1.916, 5.42, -14.649], [-2.533, 4.395, -13.827], [-1.161, 6.916, -13.559], [-2.159, 2.498, -11.931], [0.375, 2.239, -11.033], [-0.194, 6.738, -10.918], [-0.043, 0.096, -9.282], [-0.024, 4.372, -9.265], [2.233, 4.517, -7.806], [-2.272, 4.484, -7.816], [-2.25, 6.751, -6.324], [2.25, 6.751, -6.324], [0.0, 6.751, -4.631], [0.0, 2.25, -4.631], [0.0, 0.0, -2.94], [0.0, 4.501, -2.94], [2.25, 4.501, -1.47], [-2.25, 4.501, -1.47], [-2.25, 6.751, 0.0], [2.25, 6.751, 0.0], [0.0, 6.751, 1.693], [0.0, 2.25, 1.693], [0.0, 0.0, 3.384], [0.0, 4.501, 3.384], [2.25, 4.501, 4.854], [-2.25, 4.501, 4.854], [-2.25, 6.751, 6.324], [2.25, 6.751, 6.324], [-0.0, 6.752, 8.026], [-0.001, 2.25, 8.026], [4.493, 4.508, 9.718], [-0.004, 4.508, 9.718], [2.245, 4.352, 11.19], [-2.254, 4.35, 11.188], [2.352, 6.398, 12.862], [-2.149, 6.389, 12.867], [-0.001, 8.37, 14.019], [0.005, 3.87, 14.02], [-0.464, 1.573, 15.223], [-0.463, 6.072, 15.224], [1.93, 2.91, 15.251], [-2.575, 2.91, 15.252], [-0.54, 3.795, 16.466], [-0.536, 8.296, 16.467], [-2.73, 5.228, 16.472], [1.77, 5.227, 16.471], [-0.482, 6.079, 17.694], [-0.482, 1.579, 17.695], [1.774, 3.002, 17.722], [-2.726, 3.002, 17.721], [1.76, 5.336, 18.934], [-2.741, 5.335, 18.936], [-0.485, 8.366, 18.95], [-0.484, 3.863, 18.953], [-2.733, 3.008, 20.193], [1.767, 3.005, 20.201], [-0.485, 6.077, 20.195], [-0.483, 1.576, 20.211], [-0.483, 8.258, 21.436], [-0.479, 3.76, 21.44], [1.767, 5.224, 21.443], [-2.735, 5.224, 21.45], [-0.482, 6.067, 22.646], [-0.478, 1.581, 22.691], [-2.724, 3.002, 22.69], [1.77, 3.012, 22.715]]}, "structure_relaxed_in_r2scan": {"lattice_angstrom": [[4.5, 4.501, 0.0], [-4.5, 4.501, 0.0], [1.966, 0.554, 42.163]], "species": ["Nb", "Nb", "Ni", "Ni", "Ni", "Ni", "Ni", "Ni", "Ni", "Nb", "Nb", "Ni", "Se", "Se", "Se", "Cd", "Cd", "Te", "Te", "Cd", "Cd", "Se", "Se", "Cd", "Cd", "Te", "Te", "Cd", "Cd", "Se", "Se", "Cd", "Cd", "Te", "Te", "Cd", "Cd", "Se", "Se", "Cd", "Cd", "Te", "Te", "Cd", "Cd", "Se", "Se", "Cd", "Cd", "Te", "Te", "Ni", "Ni", "Ni", "Ni", "Ni", "Ni", "Nb", "Nb", "Ni", "Ni", "Ni", "Ni", "Ni", "Ni", "Nb", "Nb", "Ni", "Ni", "Ni", "Ni", "Ni", "Ni", "Nb", "Nb", "Ni", "Ni", "Ni", "Ni"], "cartesian_positions_angstrom": [[2.079, 3.339, -18.281], [-2.47, 3.337, -18.276], [-0.173, 4.764, -18.221], [-0.244, 0.325, -18.203], [-2.494, 5.572, -17.043], [-0.231, 6.969, -17.038], [1.998, 5.535, -16.993], [-0.177, 2.503, -17.011], [-2.536, 3.146, -15.763], [-0.464, 4.782, -15.773], [-0.059, 0.143, -15.732], [2.225, 3.28, -15.729], [0.29, 2.542, -14.719], [1.855, 5.454, -14.646], [-2.501, 4.422, -13.815], [-1.062, 6.966, -13.621], [-2.146, 2.552, -11.922], [0.375, 2.236, -11.008], [-0.181, 6.734, -10.921], [-0.048, 0.087, -9.273], [-0.026, 4.372, -9.251], [2.23, 4.516, -7.788], [-2.274, 4.486, -7.798], [-2.25, 6.751, -6.324], [2.25, 6.751, -6.324], [0.0, 6.751, -4.631], [0.0, 2.25, -4.631], [0.0, 0.0, -2.94], [0.0, 4.501, -2.94], [2.25, 4.501, -1.47], [-2.25, 4.501, -1.47], [-2.25, 6.751, 0.0], [2.25, 6.751, 0.0], [0.0, 6.751, 1.693], [0.0, 2.25, 1.693], [0.0, 0.0, 3.384], [0.0, 4.501, 3.384], [2.25, 4.501, 4.854], [-2.25, 4.501, 4.854], [-2.25, 6.751, 6.324], [2.25, 6.751, 6.324], [0.0, 6.742, 8.015], [0.0, 2.241, 8.015], [4.498, 4.501, 9.721], [0.003, 4.501, 9.721], [2.25, 4.301, 11.176], [-2.25, 4.298, 11.173], [2.344, 6.299, 12.921], [-2.162, 6.28, 12.933], [0.041, 8.444, 14.052], [0.052, 3.946, 14.053], [-0.446, 1.629, 15.183], [-0.444, 6.128, 15.184], [1.948, 2.905, 15.244], [-2.557, 2.908, 15.242], [-0.541, 3.789, 16.46], [-0.537, 8.293, 16.463], [-2.722, 5.236, 16.448], [1.775, 5.236, 16.443], [-0.496, 6.084, 17.669], [-0.492, 1.586, 17.673], [1.767, 3.016, 17.734], [-2.732, 3.014, 17.734], [1.744, 5.347, 18.928], [-2.757, 5.348, 18.931], [-0.491, 8.39, 18.947], [-0.489, 3.889, 18.951], [-2.74, 3.011, 20.175], [1.76, 3.008, 20.173], [-0.497, 6.093, 20.189], [-0.497, 1.589, 20.198], [-0.491, 8.27, 21.424], [-0.477, 3.763, 21.421], [1.756, 5.209, 21.422], [-2.744, 5.212, 21.439], [-0.48, 6.087, 22.636], [-0.487, 1.602, 22.665], [-2.725, 3.01, 22.686], [1.775, 3.018, 22.709]]}}, {"contact_face": "(011)", "contact_strains_percent": [0.7, -6.2], "area_angstrom2": 81.0, "formula": "Cd36Nb24Ni66Se22Te20", "electron_barrier_eV": -0.2, "hole_barrier_eV": 1.3, "interface_energy_J_per_m2": 1.07, "k_mesh": [4, 2, 1], "largest_force_eV_per_angstrom": 0.038, "relaxation_settled": true, "thickest_mixed_layer_angstrom": 0.0, "contact_atoms": 90, "contact_atoms_over_3.6_angstrom_from_the_semiconductors": 60, "structure_from_the_learned_potential": {"lattice_angstrom": [[4.5, 4.501, 0.0], [-9.0, 9.002, 0.0], [-3.058, 0.813, 44.008]], "species": ["Ni", "Ni", "Ni", "Ni", "Ni", "Ni", "Ni", "Ni", "Ni", "Ni", "Ni", "Ni", "Ni", "Ni", "Ni", "Nb", "Nb", "Nb", "Nb", "Nb", "Nb", "Ni", "Ni", "Ni", "Se", "Se", "Se", "Se", "Se", "Cd", "Cd", "Cd", "Cd", "Te", "Te", "Te", "Te", "Cd", "Cd", "Cd", "Cd", "Se", "Se", "Se", "Se", "Cd", "Cd", "Cd", "Cd", "Te", "Te", "Te", "Te", "Cd", "Cd", "Cd", "Cd", "Se", "Se", "Se", "Se", "Cd", "Cd", "Cd", "Cd", "Te", "Te", "Te", "Te", "Cd", "Cd", "Cd", "Cd", "Se", "Se", "Se", "Se", "Cd", "Cd", "Cd", "Cd", "Te", "Te", "Te", "Te", "Cd", "Cd", "Cd", "Cd", "Se", "Se", "Se", "Se", "Cd", "Cd", "Cd", "Te", "Te", "Se", "Cd", "Te", "Te", "Ni", "Ni", "Ni", "Ni", "Ni", "Ni", "Ni", "Ni", "Ni", "Nb", "Nb", "Nb", "Nb", "Nb", "Nb", "Ni", "Ni", "Ni", "Ni", "Ni", "Ni", "Ni", "Ni", "Ni", "Ni", "Ni", "Ni", "Ni", "Ni", "Ni", "Ni", "Ni", "Ni", "Nb", "Nb", "Nb", "Nb", "Nb", "Nb", "Ni", "Ni", "Ni", "Ni", "Ni", "Ni", "Ni", "Ni", "Ni", "Ni", "Ni", "Ni", "Ni", "Ni", "Ni", "Ni", "Ni", "Ni", "Nb", "Nb", "Nb", "Nb", "Nb", "Nb", "Ni", "Ni", "Ni"], "cartesian_positions_angstrom": [[-0.771, 2.113, -18.47], [-6.782, 8.097, -18.43], [-3.751, 5.127, -18.405], [-7.287, 10.586, -18.146], [-1.23, 4.595, -18.082], [-4.266, 7.572, -18.049], [2.139, 5.016, -17.683], [-3.89, 10.991, -17.673], [-0.843, 8.032, -17.616], [-8.906, 8.995, -17.469], [-2.868, 3.037, -17.415], [-5.916, 6.006, -17.384], [-5.513, 9.347, -16.78], [0.527, 3.353, -16.752], [-2.386, 6.32, -16.73], [-5.981, 11.896, -16.455], [0.116, 5.914, -16.417], [-2.958, 8.877, -16.386], [-1.174, 1.692, -15.932], [-4.15, 4.81, -15.854], [-7.349, 7.729, -15.852], [-7.722, 10.224, -15.687], [-1.56, 4.192, -15.629], [-4.93, 7.294, -15.577], [-2.888, 6.889, -14.527], [-5.827, 9.414, -14.44], [-1.836, 10.216, -14.377], [1.417, 7.323, -14.365], [3.98, 4.167, -14.34], [0.822, 3.269, -14.098], [-0.79, 5.532, -13.379], [-2.263, 11.104, -11.725], [-2.357, 2.4, -11.611], [0.303, 2.324, -11.21], [-4.853, 11.246, -11.07], [-4.188, 6.799, -10.996], [-0.429, 6.74, -10.807], [-4.44, 13.426, -9.374], [-4.537, 9.051, -9.309], [0.052, 4.411, -9.23], [-4.541, 4.729, -9.174], [-2.292, 9.017, -7.793], [-6.775, 9.005, -7.821], [2.308, 4.518, -7.84], [-2.24, 4.465, -7.813], [-2.25, 6.751, -6.324], [-2.25, 11.252, -6.324], [-6.75, 11.252, -6.324], [2.25, 6.751, -6.324], [0.0, 6.751, -4.631], [-4.5, 6.751, -4.631], [-4.5, 11.252, -4.631], [0.0, 2.25, -4.631], [0.0, 9.002, -2.94], [-4.5, 9.002, -2.94], [0.0, 0.0, -2.94], [0.0, 4.501, -2.94], [-2.25, 9.002, -1.47], [-6.75, 9.002, -1.47], [2.25, 4.501, -1.47], [-2.25, 4.501, -1.47], [-2.25, 6.751, 0.0], [-2.25, 11.252, 0.0], [-6.75, 11.252, 0.0], [2.25, 6.751, 0.0], [0.0, 6.751, 1.693], [-4.5, 6.751, 1.693], [-4.5, 11.252, 1.693], [0.0, 2.25, 1.693], [0.0, 9.002, 3.384], [-4.5, 9.002, 3.384], [0.0, 0.0, 3.384], [0.0, 4.501, 3.384], [-2.25, 9.002, 4.854], [-6.75, 9.002, 4.854], [2.25, 4.501, 4.854], [-2.25, 4.501, 4.854], [-2.25, 6.751, 6.324], [-2.25, 11.252, 6.324], [-6.75, 11.252, 6.324], [2.25, 6.751, 6.324], [0.002, 6.78, 8.118], [-4.477, 6.665, 8.042], [-4.498, 11.232, 7.96], [-0.03, 2.332, 8.036], [-8.94, 9.006, 9.539], [-4.296, 8.981, 9.584], [-0.27, 4.539, 9.788], [-0.001, 9.015, 9.888], [2.229, 4.248, 10.947], [-6.67, 9.014, 10.995], [-2.272, 8.957, 11.231], [-2.26, 4.519, 11.666], [2.166, 6.53, 12.085], [-6.706, 6.776, 12.354], [-6.594, 11.119, 12.528], [-4.358, 11.48, 14.246], [-1.064, 8.444, 14.374], [1.799, 5.617, 14.598], [-2.138, 4.723, 14.689], [-5.084, 7.619, 14.93], [0.864, 1.726, 14.969], [-2.427, 10.313, 15.756], [3.604, 4.35, 15.764], [0.597, 7.277, 15.867], [-7.314, 8.45, 16.12], [-1.347, 2.436, 16.14], [-4.336, 5.407, 16.16], [-1.088, 5.656, 16.905], [-4.032, 8.726, 16.921], [2.002, 2.708, 16.931], [-4.513, 11.217, 17.092], [-1.562, 8.177, 17.108], [1.435, 5.166, 17.124], [-2.734, 4.015, 17.693], [-5.745, 7.02, 17.705], [0.282, 1.008, 17.738], [-6.177, 9.561, 18.012], [-0.193, 3.542, 17.997], [-3.196, 6.555, 18.003], [0.174, 6.91, 18.579], [-2.822, 9.929, 18.618], [3.193, 3.919, 18.622], [-1.848, 1.887, 18.902], [-4.856, 4.903, 18.9], [-7.839, 7.901, 18.926], [1.582, 2.322, 19.37], [-1.426, 5.319, 19.366], [-4.417, 8.319, 19.366], [1.066, 4.804, 19.712], [-1.929, 7.812, 19.714], [-4.924, 10.811, 19.705], [-0.064, 0.668, 20.317], [-3.08, 3.666, 20.291], [-6.068, 6.673, 20.319], [-0.543, 3.199, 20.573], [-3.538, 6.207, 20.58], [-6.527, 9.208, 20.592], [2.79, 3.52, 21.207], [-0.218, 6.526, 21.194], [-3.212, 9.531, 21.212], [2.321, 6.057, 21.445], [-0.672, 9.07, 21.456], [-3.67, 12.062, 21.466], [1.181, 1.912, 22.063], [-1.826, 4.918, 22.049], [-4.814, 7.924, 22.077], [0.657, 4.398, 22.398], [-2.332, 7.41, 22.416], [-5.332, 10.403, 22.433], [4.09, 4.814, 22.843], [1.084, 7.829, 22.834], [-1.909, 10.834, 22.86], [-0.93, 2.804, 23.174], [-3.92, 5.822, 23.195], [-6.921, 8.806, 23.196], [2.428, 3.157, 23.803], [-0.574, 6.17, 23.788], [-3.563, 9.178, 23.821], [1.96, 5.695, 24.008], [-1.029, 8.718, 24.037], [-4.034, 11.705, 24.066], [0.782, 1.508, 24.665], [-2.213, 4.526, 24.662], [-5.199, 7.537, 24.692], [0.303, 4.037, 24.929], [-2.678, 7.071, 24.968], [-5.69, 10.043, 24.977]]}, "structure_relaxed_in_r2scan": {"lattice_angstrom": [[4.5, 4.501, 0.0], [-9.0, 9.002, 0.0], [-3.07, 0.821, 44.029]], "species": ["Ni", "Ni", "Ni", "Ni", "Ni", "Ni", "Ni", "Ni", "Ni", "Ni", "Ni", "Ni", "Ni", "Ni", "Ni", "Nb", "Nb", "Nb", "Nb", "Nb", "Nb", "Ni", "Ni", "Ni", "Se", "Se", "Se", "Se", "Se", "Cd", "Cd", "Cd", "Cd", "Te", "Te", "Te", "Te", "Cd", "Cd", "Cd", "Cd", "Se", "Se", "Se", "Se", "Cd", "Cd", "Cd", "Cd", "Te", "Te", "Te", "Te", "Cd", "Cd", "Cd", "Cd", "Se", "Se", "Se", "Se", "Cd", "Cd", "Cd", "Cd", "Te", "Te", "Te", "Te", "Cd", "Cd", "Cd", "Cd", "Se", "Se", "Se", "Se", "Cd", "Cd", "Cd", "Cd", "Te", "Te", "Te", "Te", "Cd", "Cd", "Cd", "Cd", "Se", "Se", "Se", "Se", "Cd", "Cd", "Cd", "Te", "Te", "Se", "Cd", "Te", "Te", "Ni", "Ni", "Ni", "Ni", "Ni", "Ni", "Ni", "Ni", "Ni", "Nb", "Nb", "Nb", "Nb", "Nb", "Nb", "Ni", "Ni", "Ni", "Ni", "Ni", "Ni", "Ni", "Ni", "Ni", "Ni", "Ni", "Ni", "Ni", "Ni", "Ni", "Ni", "Ni", "Ni", "Nb", "Nb", "Nb", "Nb", "Nb", "Nb", "Ni", "Ni", "Ni", "Ni", "Ni", "Ni", "Ni", "Ni", "Ni", "Ni", "Ni", "Ni", "Ni", "Ni", "Ni", "Ni", "Ni", "Ni", "Nb", "Nb", "Nb", "Nb", "Nb", "Nb", "Ni", "Ni", "Ni"], "cartesian_positions_angstrom": [[-0.79, 2.089, -18.498], [-6.804, 8.064, -18.442], [-3.765, 5.112, -18.436], [-7.284, 10.574, -18.127], [-1.206, 4.585, -18.104], [-4.27, 7.576, -18.071], [2.134, 4.99, -17.676], [-3.892, 10.949, -17.667], [-0.842, 8.012, -17.632], [-8.897, 9.004, -17.455], [-2.853, 3.068, -17.41], [-5.897, 6.002, -17.386], [-5.56, 9.331, -16.774], [0.519, 3.349, -16.761], [-2.406, 6.312, -16.773], [-5.987, 11.864, -16.431], [0.09, 5.927, -16.423], [-2.979, 8.843, -16.404], [-1.2, 1.715, -15.984], [-4.165, 4.811, -15.9], [-7.334, 7.697, -15.874], [-7.741, 10.222, -15.621], [-1.562, 4.213, -15.574], [-4.911, 7.289, -15.549], [-2.88, 6.757, -14.503], [-5.815, 9.328, -14.413], [-1.833, 10.164, -14.402], [1.408, 7.298, -14.364], [4.111, 4.213, -14.407], [0.796, 3.306, -14.138], [-0.764, 5.511, -13.311], [-2.243, 11.167, -11.837], [-2.345, 2.38, -11.642], [0.302, 2.322, -11.162], [-4.828, 11.273, -11.058], [-4.189, 6.808, -10.958], [-0.395, 6.772, -10.75], [-4.448, 13.444, -9.352], [-4.54, 9.077, -9.303], [0.045, 4.416, -9.217], [-4.551, 4.742, -9.14], [-2.304, 9.021, -7.762], [-6.773, 9.01, -7.797], [2.305, 4.518, -7.81], [-2.244, 4.47, -7.784], [-2.25, 6.751, -6.324], [-2.25, 11.252, -6.324], [-6.75, 11.252, -6.324], [2.25, 6.751, -6.324], [0.0, 6.751, -4.631], [-4.5, 6.751, -4.631], [-4.5, 11.252, -4.631], [0.0, 2.25, -4.631], [0.0, 9.002, -2.94], [-4.5, 9.002, -2.94], [0.0, 0.0, -2.94], [0.0, 4.501, -2.94], [-2.25, 9.002, -1.47], [-6.75, 9.002, -1.47], [2.25, 4.501, -1.47], [-2.25, 4.501, -1.47], [-2.25, 6.751, 0.0], [-2.25, 11.252, 0.0], [-6.75, 11.252, 0.0], [2.25, 6.751, 0.0], [0.0, 6.751, 1.693], [-4.5, 6.751, 1.693], [-4.5, 11.252, 1.693], [0.0, 2.25, 1.693], [0.0, 9.002, 3.384], [-4.5, 9.002, 3.384], [0.0, 0.0, 3.384], [0.0, 4.501, 3.384], [-2.25, 9.002, 4.854], [-6.75, 9.002, 4.854], [2.25, 4.501, 4.854], [-2.25, 4.501, 4.854], [-2.25, 6.751, 6.324], [-2.25, 11.252, 6.324], [-6.75, 11.252, 6.324], [2.25, 6.751, 6.324], [0.003, 6.783, 8.082], [-4.483, 6.645, 8.01], [-4.5, 11.222, 7.941], [-0.026, 2.306, 8.014], [-8.967, 8.985, 9.559], [-4.33, 8.959, 9.572], [-0.246, 4.531, 9.754], [0.013, 9.008, 9.894], [2.211, 4.252, 10.935], [-6.688, 8.958, 10.96], [-2.283, 8.898, 11.171], [-2.24, 4.535, 11.578], [2.21, 6.547, 12.085], [-6.769, 6.701, 12.352], [-6.596, 11.07, 12.509], [-4.399, 11.508, 14.2], [-0.947, 8.62, 14.354], [1.812, 5.709, 14.579], [-2.122, 4.742, 14.771], [-5.133, 7.701, 14.97], [0.87, 1.709, 15.004], [-2.398, 10.365, 15.785], [3.616, 4.37, 15.766], [0.563, 7.276, 15.895], [-7.305, 8.466, 16.239], [-1.343, 2.41, 16.195], [-4.334, 5.465, 16.215], [-1.083, 5.667, 16.933], [-4.045, 8.73, 16.923], [1.99, 2.7, 16.93], [-4.511, 11.23, 17.059], [-1.553, 8.205, 17.075], [1.443, 5.166, 17.11], [-2.736, 4.02, 17.701], [-5.726, 7.017, 17.749], [0.267, 1.021, 17.773], [-6.143, 9.594, 18.054], [-0.178, 3.563, 18.018], [-3.164, 6.591, 18.029], [0.161, 6.906, 18.578], [-2.833, 9.916, 18.614], [3.176, 3.905, 18.62], [-1.857, 1.904, 18.906], [-4.837, 4.904, 18.902], [-7.835, 7.908, 18.91], [1.591, 2.335, 19.384], [-1.417, 5.325, 19.375], [-4.401, 8.335, 19.384], [1.086, 4.824, 19.722], [-1.906, 7.841, 19.728], [-4.902, 10.837, 19.734], [-0.076, 0.658, 20.309], [-3.084, 3.658, 20.284], [-6.072, 6.667, 20.309], [-0.538, 3.205, 20.575], [-3.526, 6.213, 20.577], [-6.524, 9.214, 20.594], [2.777, 3.514, 21.234], [-0.226, 6.52, 21.21], [-3.214, 9.529, 21.234], [2.322, 6.063, 21.469], [-0.664, 9.078, 21.479], [-3.668, 12.074, 21.487], [1.159, 1.896, 22.068], [-1.842, 4.899, 22.055], [-4.828, 7.909, 22.071], [0.648, 4.398, 22.422], [-2.332, 7.407, 22.43], [-5.333, 10.401, 22.443], [4.084, 4.815, 22.853], [1.08, 7.828, 22.845], [-1.911, 10.843, 22.857], [-0.919, 2.81, 23.201], [-3.907, 5.84, 23.22], [-6.914, 8.826, 23.225], [2.41, 3.145, 23.814], [-0.588, 6.159, 23.796], [-3.573, 9.174, 23.824], [1.96, 5.692, 24.016], [-1.033, 8.729, 24.033], [-4.041, 11.707, 24.057], [0.759, 1.498, 24.69], [-2.222, 4.512, 24.668], [-5.212, 7.528, 24.693], [0.3, 4.038, 24.977], [-2.671, 7.081, 25.001], [-5.692, 10.047, 25.009]]}}, {"contact_face": "(110)", "contact_strains_percent": [-3.4, -5.9], "area_angstrom2": 81.0, "formula": "Cd36Nb24Ni71Se22Te20", "electron_barrier_eV": -0.03, "hole_barrier_eV": 1.12, "interface_energy_J_per_m2": 0.98, "rough_electron_barriers_at_the_semiconductors_upper_and_lower_faces_from_the_field_in_its_middle_eV": [-0.27, 0.22], "k_mesh": [4, 2, 1], "largest_force_eV_per_angstrom": 0.1, "relaxation_settled": true, "thickest_mixed_layer_angstrom": 0.0, "contact_atoms": 95, "contact_atoms_over_3.6_angstrom_from_the_semiconductors": 61, "structure_from_the_learned_potential": {"lattice_angstrom": [[4.5, 4.501, 0.0], [-9.0, 9.002, 0.0], [-4.407, 3.634, 43.907]], "species": ["Ni", "Ni", "Ni", "Ni", "Ni", "Ni", "Ni", "Ni", "Ni", "Ni", "Ni", "Ni", "Nb", "Nb", "Nb", "Nb", "Nb", "Nb", "Ni", "Ni", "Ni", "Ni", "Ni", "Se", "Se", "Se", "Se", "Se", "Cd", "Cd", "Cd", "Cd", "Te", "Te", "Te", "Te", "Cd", "Cd", "Cd", "Cd", "Se", "Se", "Se", "Se", "Cd", "Cd", "Cd", "Cd", "Te", "Te", "Te", "Te", "Cd", "Cd", "Cd", "Cd", "Se", "Se", "Se", "Se", "Cd", "Cd", "Cd", "Cd", "Te", "Te", "Te", "Te", "Cd", "Cd", "Cd", "Cd", "Se", "Se", "Se", "Se", "Cd", "Cd", "Cd", "Cd", "Te", "Te", "Te", "Te", "Cd", "Cd", "Cd", "Cd", "Se", "Se", "Se", "Se", "Cd", "Cd", "Cd", "Cd", "Te", "Te", "Te", "Te", "Se", "Ni", "Ni", "Ni", "Ni", "Ni", "Ni", "Ni", "Ni", "Ni", "Ni", "Ni", "Ni", "Nb", "Nb", "Nb", "Nb", "Nb", "Nb", "Ni", "Ni", "Ni", "Ni", "Ni", "Ni", "Ni", "Ni", "Ni", "Ni", "Ni", "Ni", "Ni", "Ni", "Ni", "Ni", "Ni", "Ni", "Nb", "Nb", "Nb", "Nb", "Nb", "Nb", "Ni", "Ni", "Ni", "Ni", "Ni", "Ni", "Ni", "Ni", "Ni", "Ni", "Ni", "Ni", "Ni", "Ni", "Ni", "Ni", "Ni", "Ni", "Nb", "Nb", "Nb", "Nb", "Nb", "Nb", "Ni", "Ni", "Ni", "Ni", "Ni", "Ni"], "cartesian_positions_angstrom": [[-0.282, 2.977, -17.986], [-2.065, 9.197, -18.016], [-6.235, 8.973, -17.977], [-3.288, 5.962, -17.985], [0.968, 6.242, -17.9], [-5.012, 12.305, -17.851], [-5.575, 6.808, -17.34], [-4.09, 10.133, -17.333], [1.822, 3.971, -17.171], [0.685, 0.966, -17.18], [-2.485, 3.842, -17.131], [-1.206, 7.016, -17.099], [-3.574, 7.902, -16.368], [2.912, 6.112, -16.258], [-0.241, 4.751, -16.23], [-4.8, 4.821, -16.237], [-3.203, 12.174, -16.167], [-6.088, 10.58, -16.087], [-2.577, 5.766, -15.482], [0.687, 7.063, -15.467], [3.322, 3.766, -15.225], [-2.713, 9.95, -15.174], [-5.527, 7.15, -14.968], [0.613, 0.842, -14.754], [-1.428, 7.695, -14.506], [-1.954, 3.722, -14.458], [1.49, 4.986, -14.212], [-4.768, 9.194, -14.214], [-3.854, 6.045, -13.292], [-6.495, 11.461, -13.039], [-2.516, 11.293, -12.872], [2.128, 6.712, -11.964], [0.213, 2.286, -11.073], [-0.407, 6.761, -11.01], [-4.584, 11.364, -10.969], [-4.796, 6.666, -10.815], [0.024, 4.558, -9.32], [-4.459, 9.054, -9.342], [0.053, 0.108, -9.248], [-0.008, 8.862, -9.201], [-2.295, 8.998, -7.777], [-6.706, 9.011, -7.81], [2.268, 4.519, -7.828], [-2.23, 4.479, -7.809], [-2.25, 6.751, -6.324], [-2.25, 11.252, -6.324], [-6.75, 11.252, -6.324], [2.25, 6.751, -6.324], [0.0, 6.751, -4.631], [-4.5, 6.751, -4.631], [-4.5, 11.252, -4.631], [0.0, 2.25, -4.631], [0.0, 9.002, -2.94], [-4.5, 9.002, -2.94], [0.0, 0.0, -2.94], [0.0, 4.501, -2.94], [-2.25, 9.002, -1.47], [-6.75, 9.002, -1.47], [2.25, 4.501, -1.47], [-2.25, 4.501, -1.47], [-2.25, 6.751, 0.0], [-2.25, 11.252, 0.0], [-6.75, 11.252, 0.0], [2.25, 6.751, 0.0], [0.0, 6.751, 1.693], [-4.5, 6.751, 1.693], [-4.5, 11.252, 1.693], [0.0, 2.25, 1.693], [0.0, 9.002, 3.384], [-4.5, 9.002, 3.384], [0.0, 0.0, 3.384], [0.0, 4.501, 3.384], [-2.25, 9.002, 4.854], [-6.75, 9.002, 4.854], [2.25, 4.501, 4.854], [-2.25, 4.501, 4.854], [-2.25, 6.751, 6.324], [-2.25, 11.252, 6.324], [-6.75, 11.252, 6.324], [2.25, 6.751, 6.324], [-0.015, 6.782, 8.046], [-4.508, 6.7, 8.104], [-4.473, 11.194, 8.033], [-0.007, 2.298, 7.976], [4.435, 4.52, 9.546], [-0.16, 4.509, 9.677], [-4.304, 8.962, 9.741], [-4.421, 4.446, 9.84], [-6.764, 9.301, 10.991], [2.217, 4.474, 11.066], [-2.222, 4.581, 11.311], [-2.22, 8.904, 11.501], [-6.691, 6.904, 11.868], [2.132, 6.764, 12.402], [1.989, 2.412, 12.707], [-2.316, 8.18, 14.363], [-0.329, 1.695, 14.495], [0.598, 5.223, 14.529], [-3.522, 4.829, 14.575], [-6.334, 7.774, 14.609], [-5.222, 11.165, 14.807], [1.618, 2.993, 15.483], [-2.566, 2.672, 15.539], [-8.59, 8.609, 15.618], [-4.419, 9.056, 15.684], [-1.457, 5.957, 15.694], [-5.624, 5.675, 15.72], [-0.35, 8.016, 16.491], [-3.553, 6.77, 16.525], [2.641, 5.017, 16.504], [-0.543, 3.702, 16.515], [-6.585, 9.762, 16.535], [-3.307, 11.024, 16.594], [-2.512, 8.855, 17.405], [0.285, 1.554, 17.405], [0.485, 5.874, 17.397], [-2.714, 4.552, 17.41], [-5.533, 11.879, 17.426], [-5.685, 7.589, 17.46], [-1.678, 6.675, 18.23], [-1.898, 2.393, 18.226], [-7.902, 8.399, 18.246], [1.314, 3.677, 18.23], [-4.892, 5.403, 18.258], [-4.667, 9.699, 18.276], [0.387, 7.771, 19.08], [-2.605, 10.777, 19.111], [3.384, 4.77, 19.079], [-3.792, 7.474, 19.114], [-6.816, 10.458, 19.076], [-0.806, 4.464, 19.079], [-3.017, 5.344, 19.932], [-6.013, 8.349, 19.95], [-0.028, 2.333, 19.916], [-1.727, 8.562, 19.936], [-4.738, 11.556, 19.94], [1.261, 5.56, 19.92], [-0.888, 6.375, 20.798], [-3.882, 9.378, 20.827], [2.101, 3.358, 20.781], [-5.201, 6.193, 20.817], [-8.212, 9.182, 20.801], [-2.212, 3.19, 20.792], [-3.069, 7.227, 21.677], [-6.08, 10.204, 21.672], [-0.074, 4.218, 21.643], [0.142, 8.51, 21.674], [-2.851, 11.508, 21.682], [3.131, 5.494, 21.638], [-2.291, 5.106, 22.498], [-5.286, 8.097, 22.534], [0.706, 2.085, 22.486], [-1.974, 9.3, 22.528], [-4.992, 12.262, 22.48], [1.026, 6.295, 22.501], [-1.185, 7.188, 23.356], [-4.191, 10.169, 23.375], [1.79, 4.143, 23.319], [-4.404, 5.894, 23.365], [-7.413, 8.86, 23.368], [-1.409, 2.889, 23.312], [-3.559, 3.72, 24.234], [-6.576, 6.691, 24.25], [-0.581, 0.654, 24.147], [-3.373, 8.019, 24.232], [-6.38, 10.984, 24.218], [-0.385, 5.032, 24.186], [-1.231, 9.03, 25.142], [-4.269, 12.013, 25.158], [1.758, 6.069, 24.997], [-2.492, 5.845, 25.089], [-5.532, 8.818, 25.144], [0.442, 2.803, 25.013]]}, "structure_relaxed_in_r2scan": {"lattice_angstrom": [[4.5, 4.501, 0.0], [-9.0, 9.002, 0.0], [-4.386, 3.661, 43.949]], "species": ["Ni", "Ni", "Ni", "Ni", "Ni", "Ni", "Ni", "Ni", "Ni", "Ni", "Ni", "Ni", "Nb", "Nb", "Nb", "Nb", "Nb", "Nb", "Ni", "Ni", "Ni", "Ni", "Ni", "Se", "Se", "Se", "Se", "Se", "Cd", "Cd", "Cd", "Cd", "Te", "Te", "Te", "Te", "Cd", "Cd", "Cd", "Cd", "Se", "Se", "Se", "Se", "Cd", "Cd", "Cd", "Cd", "Te", "Te", "Te", "Te", "Cd", "Cd", "Cd", "Cd", "Se", "Se", "Se", "Se", "Cd", "Cd", "Cd", "Cd", "Te", "Te", "Te", "Te", "Cd", "Cd", "Cd", "Cd", "Se", "Se", "Se", "Se", "Cd", "Cd", "Cd", "Cd", "Te", "Te", "Te", "Te", "Cd", "Cd", "Cd", "Cd", "Se", "Se", "Se", "Se", "Cd", "Cd", "Cd", "Cd", "Te", "Te", "Te", "Te", "Se", "Ni", "Ni", "Ni", "Ni", "Ni", "Ni", "Ni", "Ni", "Ni", "Ni", "Ni", "Ni", "Nb", "Nb", "Nb", "Nb", "Nb", "Nb", "Ni", "Ni", "Ni", "Ni", "Ni", "Ni", "Ni", "Ni", "Ni", "Ni", "Ni", "Ni", "Ni", "Ni", "Ni", "Ni", "Ni", "Ni", "Nb", "Nb", "Nb", "Nb", "Nb", "Nb", "Ni", "Ni", "Ni", "Ni", "Ni", "Ni", "Ni", "Ni", "Ni", "Ni", "Ni", "Ni", "Ni", "Ni", "Ni", "Ni", "Ni", "Ni", "Nb", "Nb", "Nb", "Nb", "Nb", "Nb", "Ni", "Ni", "Ni", "Ni", "Ni", "Ni"], "cartesian_positions_angstrom": [[-0.268, 2.954, -17.984], [-2.09, 9.198, -18.002], [-6.249, 8.943, -17.979], [-3.29, 5.936, -18.007], [0.958, 6.233, -17.923], [-5.043, 12.28, -17.908], [-5.6, 6.776, -17.313], [-4.13, 10.098, -17.31], [1.822, 3.984, -17.172], [0.657, 0.923, -17.205], [-2.478, 3.828, -17.16], [-1.206, 7.008, -17.119], [-3.566, 7.848, -16.328], [2.921, 6.114, -16.255], [-0.258, 4.756, -16.226], [-4.75, 4.788, -16.227], [-3.255, 12.176, -16.187], [-6.134, 10.597, -16.099], [-2.523, 5.74, -15.454], [0.717, 7.063, -15.462], [3.326, 3.782, -15.227], [-2.672, 9.982, -15.238], [-5.578, 7.242, -14.949], [0.629, 0.836, -14.748], [-1.408, 7.761, -14.477], [-1.861, 3.693, -14.424], [1.481, 4.99, -14.218], [-4.713, 9.251, -14.218], [-3.883, 6.078, -13.342], [-6.488, 11.493, -13.046], [-2.562, 11.298, -12.885], [2.128, 6.72, -11.99], [0.216, 2.28, -11.05], [-0.396, 6.753, -10.971], [-4.59, 11.349, -10.93], [-4.793, 6.669, -10.827], [0.037, 4.551, -9.302], [-4.455, 9.032, -9.321], [0.058, 0.104, -9.236], [0.005, 8.875, -9.198], [-2.283, 8.999, -7.755], [-6.706, 9.009, -7.782], [2.278, 4.516, -7.797], [-2.222, 4.482, -7.785], [-2.25, 6.751, -6.324], [-2.25, 11.252, -6.324], [-6.75, 11.252, -6.324], [2.25, 6.751, -6.324], [0.0, 6.751, -4.631], [-4.5, 6.751, -4.631], [-4.5, 11.252, -4.631], [0.0, 2.25, -4.631], [0.0, 9.002, -2.94], [-4.5, 9.002, -2.94], [0.0, 0.0, -2.94], [0.0, 4.501, -2.94], [-2.25, 9.002, -1.47], [-6.75, 9.002, -1.47], [2.25, 4.501, -1.47], [-2.25, 4.501, -1.47], [-2.25, 6.751, 0.0], [-2.25, 11.252, 0.0], [-6.75, 11.252, 0.0], [2.25, 6.751, 0.0], [0.0, 6.751, 1.693], [-4.5, 6.751, 1.693], [-4.5, 11.252, 1.693], [0.0, 2.25, 1.693], [0.0, 9.002, 3.384], [-4.5, 9.002, 3.384], [0.0, 0.0, 3.384], [0.0, 4.501, 3.384], [-2.25, 9.002, 4.854], [-6.75, 9.002, 4.854], [2.25, 4.501, 4.854], [-2.25, 4.501, 4.854], [-2.25, 6.751, 6.324], [-2.25, 11.252, 6.324], [-6.75, 11.252, 6.324], [2.25, 6.751, 6.324], [-0.013, 6.79, 8.018], [-4.509, 6.709, 8.078], [-4.478, 11.217, 8.018], [-0.005, 2.298, 7.96], [4.449, 4.535, 9.575], [-0.144, 4.518, 9.673], [-4.344, 8.976, 9.73], [-4.448, 4.451, 9.835], [-6.765, 9.303, 10.996], [2.214, 4.551, 11.042], [-2.232, 4.628, 11.247], [-2.241, 8.894, 11.44], [-6.724, 6.894, 11.902], [2.129, 6.85, 12.461], [1.959, 2.492, 12.698], [-2.304, 8.164, 14.36], [-0.335, 1.657, 14.47], [0.554, 5.195, 14.532], [-3.552, 4.804, 14.562], [-6.377, 7.752, 14.626], [-5.233, 11.123, 14.788], [1.61, 2.975, 15.422], [-2.566, 2.638, 15.45], [-8.615, 8.594, 15.601], [-4.434, 9.035, 15.641], [-1.493, 5.953, 15.671], [-5.627, 5.668, 15.7], [-0.338, 8.018, 16.45], [-3.567, 6.767, 16.508], [2.64, 5.028, 16.48], [-0.53, 3.698, 16.472], [-6.567, 9.758, 16.516], [-3.304, 11.023, 16.545], [-2.499, 8.847, 17.378], [0.284, 1.552, 17.388], [0.484, 5.868, 17.388], [-2.707, 4.538, 17.399], [-5.542, 11.883, 17.417], [-5.68, 7.589, 17.482], [-1.683, 6.67, 18.216], [-1.893, 2.388, 18.222], [-7.908, 8.387, 18.254], [1.313, 3.678, 18.235], [-4.884, 5.396, 18.248], [-4.647, 9.711, 18.273], [0.388, 7.766, 19.079], [-2.602, 10.778, 19.109], [3.384, 4.772, 19.091], [-3.787, 7.475, 19.114], [-6.807, 10.448, 19.067], [-0.8, 4.461, 19.076], [-3.002, 5.347, 19.93], [-6.003, 8.356, 19.954], [-0.014, 2.336, 19.917], [-1.72, 8.567, 19.93], [-4.736, 11.56, 19.943], [1.265, 5.562, 19.923], [-0.88, 6.38, 20.805], [-3.871, 9.383, 20.84], [2.107, 3.36, 20.798], [-5.185, 6.2, 20.819], [-8.208, 9.188, 20.81], [-2.206, 3.193, 20.798], [-3.057, 7.238, 21.701], [-6.072, 10.215, 21.697], [-0.071, 4.226, 21.666], [0.157, 8.512, 21.687], [-2.832, 11.513, 21.698], [3.142, 5.499, 21.662], [-2.29, 5.117, 22.519], [-5.276, 8.11, 22.557], [0.709, 2.096, 22.518], [-1.956, 9.302, 22.54], [-4.973, 12.261, 22.506], [1.033, 6.287, 22.518], [-1.18, 7.188, 23.382], [-4.177, 10.174, 23.389], [1.797, 4.141, 23.344], [-4.398, 5.907, 23.383], [-7.404, 8.867, 23.38], [-1.405, 2.891, 23.335], [-3.554, 3.722, 24.244], [-6.566, 6.7, 24.271], [-0.571, 0.657, 24.183], [-3.358, 8.025, 24.259], [-6.374, 10.993, 24.251], [-0.377, 5.03, 24.224], [-1.221, 9.059, 25.165], [-4.264, 12.021, 25.197], [1.761, 6.068, 25.035], [-2.486, 5.842, 25.14], [-5.516, 8.826, 25.176], [0.446, 2.792, 25.085]]}}], "notes_on_the_results": {"notes": ["in cells 1, 2 and 3 the two interfaces together are rich in the semiconductor's anions, as the search could choose among a face's endings and add atoms; a real contact with fewer to draw on could have another barrier", "at electron barriers under 0.14 eV the Fermi level is inside r²SCAN's own conduction band, whose electrons may hold the barrier up", "the search could add or remove atoms at the chemical potentials given, as if from a reservoir, and the interface energy includes what that gained; had the two crystals been their only source, with pure elements left over or the alloy's proportions shifted, the same cells would give 1.39 J/m², or less if those elements reacted in turn", "along (001) this ordered alloy is a stack of pure planes, and the search tried only three of each face's four endings, so which parent compound's layer meets the contact, and a surplus of up to a plane, may come from that limit or from only a slight preference"]}, "run_times": ["structure search with the learned potential PET-MAD, 3 runs (79 to 173 atoms): 718 to 981 s each on 16 vCPUs (AMD EPYC, Intel Xeon).", "r²SCAN relaxation in our DFT code, 3 runs (79 to 173 atoms): 147 to 817 s each on 16 vCPUs (Intel Xeon).", "r²SCAN single point in our DFT code (79 atoms): 496 s on 16 vCPUs (Intel Xeon).", "r²SCAN single point in our DFT code, 2 runs (168 to 173 atoms): 286 to 403 s each on 60 vCPUs (AMD EPYC, Intel Xeon)."]}